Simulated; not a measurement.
{"formula": "Bi12GeO20", "space_group": "I23", "property": "point defect", "of": {"defect": "Ge on Bi's site"}, "method": {"name": "DD-RSH-CAM supercell at one k-point, with the atoms held where r²SCAN left them after a search in PBEsol, and corrected for its size", "program": "VASP 6.6.1, with our DFT code for the band gap and the permittivities, and pydefect 0.10.1 for the correction", "known_error": "This sort of defect wasn't checked systematically, but donors' levels deeper than 0.1 eV were 0.4 eV from measured ones on average, and anion vacancies' 0.2 eV."}, "notes": ["Charges from +1 to −1 were calculated, in a supercell of 66 atoms whose images lie 10.2 Å apart. There, at one mean-value k-point, away from Γ, VASP relaxed eight defect structures with PBEsol, and then, with r²SCAN, the best at each charge that the defect held. A relaxation stops, often at its first step in the second functional, once it is predicted to gain under 4 meV more in the first or 8 meV in the second, and that gain is counted. One that runs out of steps may have up to 50 meV left. The size correction (after Kumagai and Oba) uses a static permittivity of 37.", "VASP then ran DD-RSH-CAM on four of the defect's structures and on the perfect cell, with the atoms held. Those are the states that were stable in r²SCAN or might become so, and the hybrid hasn't tested any other charge. The valence-band top is the perfect cell's highest level, moved by r²SCAN's step from its k-point to the true top, and the gap of 4.3 eV is DD-RSH-CAM's by our DFT code. These values leave out spin–orbit coupling, which narrows the ground state's gap by 0.32 eV. DD-RSH-CAM's share of exact exchange falls from 100% at short range to 18% at long range, which is the inverse of the crystal's electronic permittivity, and is half way between at 0.4 Å.", "In our tests on nine oxides of Zn, Cd or main-group metals, DD-RSH-CAM's gap was always wider than the measured one, by 0.7 eV on average. So this gap may be too wide, and levels may lie nearer one edge or both than is given.", "The remaining notes are on the crystal's structure and ground state.", "With spin–orbit coupling a gap in r²SCAN is usually too narrow, so it needn't be nearer the real one than the gap without."], "caution": "Some of these results are doubtful; see the notes after them.", "structure": {"cell": {"a": 10.191}, "sites": [["Bi", "24f", 0.0165, 0.1762, 0.6813], ["Ge", "2a", 0, 0, 0], ["O", "8c", 0.1004, 0.1004, 0.1004], ["O", "8c", 0.3049, 0.3049, 0.3049], ["O", "24f", 0.0127, 0.3663, 0.2514]], "relaxed_in": "r²SCAN", "starting_structure": "a measured one from the Crystallography Open Database"}, "values": {"host_band_gap_eV": 4.27, "stable_charges": [1, -1], "transition_levels": [{"charges": "+1/-1", "above_valence_band_eV": 3.1, "below_conduction_band_eV": 1.17}]}, "ground_state": {"method": "r²SCAN", "program": "our DFT code", "energy_above_hull_meV_per_atom": 0, "magnetic_order": "none"}, "notes_on_the_results": {"notes": ["As the Fermi level rises through the gap, the defect's charge goes from +1 to −1. (+1/−1) lies 3.10 eV above the valence-band top and 1.17 eV below the conduction-band bottom. It takes more than one electron at once (negative U), and there the charge 0 lies 0.73 eV higher.", "Counting from the valence-band top, the study from r²SCAN's energies, in HSE06's gap of 3.6 eV, has (+1/−1) at 2.28 eV. That puts (+1/−1) 1.35 eV below HSE06's conduction-band bottom.", "At a charge of −1, it has 3 O at 1.91 to 1.99 Å, where Bi had 3 O at 2.08 to 2.22 Å, and lies 0.3 Å off the site. At a charge of +1, it has 4 O at 1.76 to 1.83 Å, where Bi had 3 O at 2.08 to 2.22 Å, and lies 0.6 Å off the site, and 3 O atoms have moved 0.8 to 1.0 Å towards the defect's site.", "At a charge of −1, DD-RSH-CAM leaves a force of 1.1 eV/Å, net of any in the perfect cell, on an atom, so that state might gain up to some tenths of an eV by relaxing.", "Places off the site weren't searched at a charge of −1, and so small an ion may lie lower at one. Only the nearest neighbours are listed, so longer bonds may be left out.", "The remaining notes are on the crystal's structure and ground state.", "The ground state's band edges weren't searched for again with spin–orbit coupling, so its gap with that may be too wide.", "Without spin–orbit coupling, a wide gap in r²SCAN of an oxide of Bi is typically within about 10% of the measured edge of absorption."]}, "run_times": {"this_property": ["Our DFT code, r²SCAN DFPT permittivity and Born charges with their ground state (33 atoms, 3×3×3 k-mesh, further k-points of its own for the field's response): 5 s on one H100 GPU.", "Our DFT code, RPA@r²SCAN dielectric matrix at one q-point with its ground state (33 atoms, 1 k-point, 2,208 empty bands, 100 eV screening cutoff): 74 s on 16 vCPUs (AMD EPYC).", "Our DFT code, DD-RSH-CAM single point (33 atoms, 3×3×3 k-mesh): 1.8 min on 16 vCPUs (AMD EPYC).", "Our DFT code, DD-RSH-CAM's screened stand-in single point with band energies (33 atoms, 3×3×3 k-mesh, bands at 2 k-points): 3.0 min on 16 vCPUs (AMD EPYC).", "Our DFT code, r²SCAN single point (33 atoms, 5×5×5 k-mesh): 55 s on 4 vCPUs (Intel Xeon 6975P-C).", "Our DFT code, HSE06 single point with band energies (33 atoms, 3×3×3 k-mesh, bands at 2 k-points): 2.7 min on 16 vCPUs (Intel Xeon).", "Our DFT code, r²SCAN single point with band energies (33 atoms, 32 k-points, bands at 4 k-points): 27 s on 4 vCPUs (AMD EPYC).", "Our DFT code, r²SCAN DFPT Γ-point phonons, permittivity and Born charges with their ground state (33 atoms, 3×3×3 k-mesh, further k-points of its own for the field's response): 2.0 min on 16 vCPUs (AMD EPYC).", "pydefect, finite-size charge corrections, 15 runs: 2 to 4 s each on 4 vCPUs (AMD EPYC), summing to 40 s.", "Its runs, timed or not, include those on the perfect crystal, and the semilocal search for the defect's structures."]}}